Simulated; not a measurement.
{"formula": "SrZr2Se4", "space_group": "Cmcm", "property": "optical response and colour of a metal", "method": {"name": "r²SCAN+rVV10", "program": "dft", "known_error": "In our tests on 21 metals, its reflectance near 633 nm missed the measured one by 4 percentage points in the median, but by 19 to 28 in copper, TiN and AuAl₂, and in an earlier test by 38 in VN."}, "notes": ["The spectrum is that of independent particles, without local fields or spin–orbit coupling. The free electrons' damping isn't calculated, but taken as 0.1 eV. The transitions between bands are smeared by 0.1 eV, and their lifetimes, which would smooth peaks and dips, are left out.", "A reflectance is a flat surface's at normal incidence, and the colour is that of its mirror reflection in daylight. They and ε are means over polarisations. The film is free-standing and has that mean ε, and the sunlight is AM1.5G. The sphere is far smaller than the wavelength, and a value for a range is a mean over photon energy.", "The lowest plasmon is taken as the first energy at which ε₁ rises through zero with an ε₂ under 2, or under 5 if that zero is sharp. The strongest peak of energy loss can lie far higher. Over 8 eV ε₁ often grazes zero, so the plasmon can be many eV wide, and another zero could have counted. Its energy hasn't been tested against measurement."], "values": {"unscreened_plasma_energy_of_free_electrons_eV": 1.71, "least_unscreened_plasma_energy_over_polarisations_eV": 1.08, "polarisation_of_plasmon_and_onset": "along a", "lowest_plasmon_eV": 17.53, "interband_onset_eV": null, "reflectance_percent": {"450 nm": 29, "550 nm": 28, "633 nm": 29, "650 nm": 29}, "permittivity_at_633_nm": {"ε1": 7.1, "ε2": 6.5}, "interband_ε2": {"0.5 eV": 26, "0.75 eV": 10, "1 eV": 5.0, "1.25 eV": 4.7, "1.5 eV": 4.5, "2 eV": 6.4, "3 eV": 7.3, "5 eV": 8.2}, "colour_CIELAB": {"L*": 60, "a*": -1, "b*": -2, "C*": 2}, "sunlight_absorbed_by_an_opaque_piece_percent": 67, "daylight_through_a_10_nm_film_percent": 55, "width_of_hyperbolic_range_eV": 0.31, "absorption_of_a_small_sphere_in_water_um2_per_um3": {"400 to 700 nm": 11, "700 to 1350 nm": 9.6}, "mean_interband_ε2_from_800_to_2500_nm": 8.5}, "structure": {"cell": {"a": 4, "b": 12.729, "c": 13.467}, "sites": [["Sr", "4c", 0, 0.1181, 0.25], ["Zr", "8f", 0, 0.3775, 0.0605], ["Se", "4a", 0, 0, 0], ["Se", "4c", 0, 0.4365, 0.25], ["Se", "8f", 0, 0.2671, 0.6121]], "relaxed_in": "r²SCAN+rVV10", "starting_structure": "a calculated one from the Alexandria database"}, "ground_state": {"method": "r²SCAN+rVV10", "program": "dft", "energy_above_hull_meV_per_atom": 80, "magnetic_order": "none"}, "notes_on_the_results": {"notes": ["The free electrons' plasma energy is 1.71 eV (2.3 along a, 1.1 along b and 1.6 along c). The plasmon is given for light polarised along a, where the crystal conducts best. That polarisation's ε₁ first rises through zero at 1.40 eV, but with an ε₂ of 3.5 that is too damped to count as a plasmon. With such a loss a zero counts only if its width is under a fifth of its energy, and this one's width is 0.56 eV. The lowest zero that is sharp, or has little loss, is the plasmon at 17.53 eV.", "Up to 8 eV, the mean ε₂ of the transitions between bands has a local peak of 8.6 at 4.8 eV. For light polarised along a, the ε₂ of the transitions between bands is already over 1 at 0.3 eV, the lowest energy that is looked at, so no onset is given. A clear window, in which it stays under 1 just above the plasmon, is looked for only where the plasmon lies under 5 eV.", "At 633 nm, by axis, ε is 2.7 + 4.1i along a, 9.7 + 11i along b and 8.8 + 4.0i along c. Depending on the polarisation, it reflects 21% along a, 39% along b and 28% along c, a contrast of 18 points.", "Between 0.5 and 5 eV, a small sphere of it in water absorbs with its most prominent peak at 1.24 eV, where its cross-section for each volume is 14 μm² per μm³ and ε is −2.8 + 3.8i for the polarisation that absorbs most. By 5 eV that cross-section has risen further, to 41. The sphere's plasmon needs ε₁ near −3.5 and a small ε₂.", "From 0.87 eV to 1.18 eV the crystal is hyperbolic: ε₁ is negative for one polarisation and positive for another, and in both larger in size than ε₂. The loss matters least at 1.04 eV, where ε is −8.5 + 5.7i along a, 9.7 + 6.5i along b and 1.4 + 3.0i along c. Its lower end is set by the positive ε₁, and just beyond it ε is 6.7 + 7.0i along b. Its upper end is set by the negative ε₁, and just beyond it ε is −4.0 + 4.0i along a."]}, "run_times": {"this_property": ["r²SCAN+rVV10 single point with independent-particle optics (14 atoms, 192 k-points, 225 bands, k·p interpolation between the k-points): 87 s on 16 vCPUs (Intel Xeon)."]}}